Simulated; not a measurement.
{"formula": "TiBr2", "space_group": "P2/c", "property": "relaxed structure and ground state", "method": {"name": "revPBE", "program": "dft", "in_general": "The crystal is relaxed with density functional theory in a plane-wave PAW code, using revPBE, a GGA functional, with spin. DFT starts from a learned potential's guess (PET-MAD or PET-OMat) where that lies near the starting structure, and from the starting structure too where the guess goes far. A few collinear magnetic orders are tried wherever a moment survives, and the relaxation keeps the starting symmetry unless such an order lowers it. All this is at 0 K, for perfectly ordered crystals, without zero-point energy, spin–orbit coupling, a Hubbard U or long-range dispersion forces."}, "caution": "Some of these results are doubtful; see the notes after them.", "values": {"volume_Å3_per_atom": 36.09, "density_g_per_cm3": 3.18, "formation_energy_eV_per_atom": -1.067, "band_gap_eV": 0.13, "least_direct_gap_eV": 0.16, "magnetic_order": "antiferromagnetic", "net_spin_moment_μB_per_formula_unit": 0.0, "largest_atomic_spin_moment_μB": 1.44}, "structure": {"cell": {"a": 8.867, "b": 3.791, "c": 6.442, "beta": 90.01}, "sites": [["Ti", "2e", 0, 0.2149, 0.25], ["Br", "4g", 0.1813, 0.2722, 0.9197]], "relaxed_in": "revPBE", "starting_structure": "a calculated one from the Materials Project", "before_relaxation": {"space_group": "P-3m1", "cell": {"a": 3.881, "c": 6.424}, "sites": [["Ti", "1a", 0, 0, 0], ["Br", "2d", "1/3", "2/3", 0.2349]]}}, "notes_on_the_results": {"notes": ["Relaxed TiBr₂: space group P2/c, 6 atoms in the primitive cell, 36.09 Å³ per atom, 3.18 g/cm³", "The crystal began in space group P-3m1 with 3 atoms in the primitive cell, and lost some of that symmetry.", "Neighbours: Ti has 6 Br (4 at 2.68 and 2 at 2.75 Å) [TiBr₆ octahedron, angles 85 to 95°]. Br has 3 Ti (2 at 2.68 and 1 at 2.75 Å). The shortest Ti–Ti distance is 3.61 Å.", "The strongest bonds, judged by their lengths, form layers, and the shortest contact between those is Br–Br at 6.00 Å.", "DFT ends in this structure both from the starting structure and from a learned potential's guess.", "Formation energy: −1.067 eV per atom, from hcp Ti (space group P6_3/mmc) and solid Br₂ (space group Cmce).", "Magnetism: undecided, since the states that were compared may fill their orbitals differently. The results here are for the one that ends lowest, which is antiferromagnetic, with no net moment. Spins are parallel out to 3.61 Å, and opposed in all of the Ti–Ti pairs at 3.79 Å and in all at 3.88 Å. The spins form (010) layers 1.6 to 2.2 Å apart, two up and two down. The moments within atomic spheres, whose radii are about 0.4 of each atom's shortest bond and so grow with it, are Ti ±1.44 μB.", "This is the lowest state found from 16 collinear starts. On the structure relaxed from parallel spins, rougher runs with fewer k-points give the states these energies in meV per Ti, by the share of Ti–Ti pairs that are opposed: this order (2/3 at 3.80 Å, 1/3 at 6.59 Å and none at 8.81 Å), −21; 2/3 at 3.80 Å, 1/3 at 6.59 Å and half at 8.81 Å, −21; 2/3 at 3.80 Å, 1/3 at 6.59 Å and all at 8.81 Å, −21; 2/3 at 3.80 Å, 2/3 at 6.59 Å and all at 8.81 Å, −19.8; parallel, 0. With each relaxed and with the full k-points, this state lies 44 meV per Ti below parallel spins. The list leaves out further states, from −19.8 up.", "This order ends lower than in the list, after a relaxation that strains the crystal by up to 2.2% and shifts atoms by up to 0.13 Å.", "This order drops a symmetry axis through the Ti ions, whose partly filled d level can then take a filling of its orbitals that parallel spins may have missed. So its difference from parallel spins may not be a coupling of the spins and isn't counted as one, and the order is in doubt.", "Band gap (revPBE): 0.13 eV, indirect. The least direct gap is 0.16 eV. That is in the zone of the magnetic cell, which is twice as large as the crystal's primitive cell and folds its bands."], "on_the_method": {"caveats": ["This order drops a symmetry axis through the Ti ions, whose partly filled d level can then take a filling of its orbitals that parallel spins may have missed. So its difference from parallel spins may not be a coupling of the spins and isn't counted as one, and the order is in doubt.", "Its layers, chains or molecules are all but unbound in this functional, so its volume probably depends on where the relaxation stopped."]}}, "run_times": {"this_calculation": ["revPBE single point, 21 runs: from 2 s (6 atoms, 144 k-points, spin-polarised, light settings) to 9 s (12 atoms, 64 k-points, spin-polarised, light settings) on 4 vCPUs, summing to 1.7 min.", "revPBE single point (12 atoms, 64 k-points, spin-polarised, light settings): 11 s on 16 vCPUs (Intel Xeon).", "revPBE relaxation, 4 runs (3 atoms, spin-polarised): from 4 s (196 k-points, 2 steps) to 21 s (576 k-points, 16 steps) on 4 vCPUs (AMD EPYC), summing to 40 s.", "revPBE relaxation, 5 runs (spin-polarised): from 5 s (3 atoms, 1,944 k-points, 2 steps) to 18 s (6 atoms, 96 k-points, 7 steps) on 16 vCPUs, summing to 54 s.", "revPBE single point with band energies, 2 runs (12 atoms, 144 k-points, spin-polarised): 16 s (bands at 43 k-points) and 17 s (bands at 114 k-points) on 16 vCPUs (Intel Xeon).", "Together these used 36 vCPU-minutes."]}}